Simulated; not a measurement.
{"step": "PF* → F* + P*", "face": "Mo₃Si(110)", "about": "Part of a network of reactions for the thermal atomic layer deposition of Mo3Si on itself. The slab was cut from the crystal at rev-vdW-DF2's lattice (a = 4.891 Å), and is 6.7 Å thick, with its lowest 44% of atoms held and Si outermost. In rev-vdW-DF2 it had the lowest surface energy of 15 endings of 5 low-index faces that aren't polar, each in its smallest cell, at chemical potentials midway between those of the film's equilibria with its two neighbouring solids. In rev-vdW-DF2's tests of this slab with Cl, CO and an adatom, a finer k-mesh than the energies' moved an energy of adsorption by up to 0.008 eV (0.5%), a wider cell (where the site was the same) by 0.005 eV (0.3%), and more held layers by 0.05 eV (3.1%), where the percentages are of those energies' mean size.", "method": "Plane-wave PAW DFT in our DFT code. rev-vdW-DF2 made the structures and vibrations, from starts that learned potentials proposed, and r²SCAN+rVV10, optB88-vdW and RPBE are single points on those structures. optB88-vdW is close kin to rev-vdW-DF2, so their agreement shows little, and RPBE has no dispersion, so it binds large fragments too weakly. A star marks what is adsorbed. Each fragment is alone in its cell on a clean face, where a film that grows is crowded and rough. Energies are electronic, with no zero-point energy unless they say so. The slab is Mo48Si24, with its lowest 32 atoms held, in a cell of 1.35 nm² by 22.5 Å, with a dipole correction. Its k-mesh is 2×2 shifted for structures and 3×3 shifted for energies, which are extrapolated from a Gaussian smearing of 0.2 eV. Each energy had a search for lower electronic states. rev-vdW-DF2's also tested for a magnet, and the other methods have spin only where it found one. Wavenumbers are with the slab held still, so by the reduced mass the stretch of a bond to one of its atoms is too low, by up to about half where that atom is much the lighter. Reactants and products are each at their lowest found, and apart, from runs that aren't among those timed here. Atoms count as bonded within 1.22 times the sum of their covalent radii plus 0.1 Å, and hollows of different stacking aren't told apart.", "search": "The learned potential PET-MAD began 18 scans and 40 guesses with the bonds half made, and refined the lowest, which it also tried at 24 other places. Another learned potential climbed from 32 copies of the lowest tops. DFT tried 4 of the lowest paths, and a lower one may exist. Moves between sites and conformers are taken to be faster than the step. One calculator jumped between all these structures, which is the likely cause of any warning on its trajectory's energy.", "known_errors": ["Against 15 barriers of small molecules on Ru, Rh, Ir and NiAl, derived from measurements (three are those of functionals that match molecular beams, one of them RPBE), the mean absolute error was 0.41 eV (46% of the mean size) in rev-vdW-DF2, 0.50 (55%) in r²SCAN+rVV10, 0.35 (39%) in optB88-vdW and 0.16 (18%) in RPBE. On average rev-vdW-DF2 put the 7 from the gas 0.56 eV (77%) too low, the 5 splittings on the surface 0.29 eV (31%) too low and the 3 recombinations 0.28 eV (22%) too high. In rev-vdW-DF2, 29 differences between them of over 0.2 eV (0.87 on average) were 58% off, and 86% had the right sign. So rev-vdW-DF2 missed our pass mark (0.2 eV and 25%, with differences under 50% off and 85% right in sign). RPBE met it. Trends between faces are barely tested. No measured case had a halogen, a precursor or a large ligand, or was on Mo or a silicide.", "A random 162 steps were searched again on PET-MAD alone, about three times as hard and from another seed. In rev-vdW-DF2 its top was over 0.1 eV lower (about 14% of a typical barrier) in 24, and that much higher in 11. Only 10 of the lower ones were converged saddles that lead to the products, and those were at most 0.5 eV lower.", "As a test of the program alone, VASP made r²SCAN+rVV10 single points on the same structures for 1099 steps of smaller fragments without spin. Its barriers differed from our DFT code's by a mean 0.004 eV (0.6% of their mean size), and by at most 0.03."], "outcome": "The top is a saddle that was converged on DFT's forces, with a negative curvature along its mode. DFT relaxations from its two sides gave the structures before and after it. Those could stop at 0.05 eV/Å, so either may be a shelf and no true minimum.", "top_above_the_reactants_eV": {"rev-vdW-DF2": 0.01, "r²SCAN+rVV10": 0.04, "optB88-vdW": 0.01, "RPBE": 0.03, "range": "0.03 eV, of values near zero (0.03 eV without RPBE)"}, "reaction_energy_eV": {"rev-vdW-DF2": -1.3, "r²SCAN+rVV10": -1.39, "optB88-vdW": -1.27, "RPBE": -1.42, "range": "0.15 eV, 11% of their mean size (0.12 eV without RPBE)", "signs": "agree"}, "rates": {"about": "By transition-state theory, at kT/h over the highest in free energy of the top and the two sides, with no tunnelling, diffusion or count of equivalent paths. Where two fragments meet, a constant is per site, and is to be multiplied by both coverages. The adsorbate's atoms vibrate harmonically on a rigid slab, with imaginary modes and those under 50 cm⁻¹ raised to that, which understates the entropy of what is loosely bound.", "°C": [200, 300, 400], "forward": {"rev-vdW-DF2_zero_point_change_to_the_top_eV": -0.01, "rev-vdW-DF2_prefactor_over_the_top_at_300_°C_per_s": "4.7e+12", "log10_rate_constant_per_s": {"rev-vdW-DF2": [12.6, 12.7, 12.7], "r²SCAN+rVV10": [12.3, 12.4, 12.4], "optB88-vdW": [12.7, 12.7, 12.7], "RPBE": [12.5, 12.5, 12.6], "range": [0.4, 0.3, 0.3], "range_without_RPBE": [0.4, 0.3, 0.3]}}, "backward": {"rev-vdW-DF2_zero_point_change_to_the_top_eV": -0.01, "rev-vdW-DF2_prefactor_over_the_top_at_300_°C_per_s": "1.7e+12", "log10_rate_constant_per_s": {"rev-vdW-DF2": [-1.6, 0.8, 2.5], "r²SCAN+rVV10": [-2.9, -0.3, 1.6], "optB88-vdW": [-1.3, 1.1, 2.8], "RPBE": [-3.1, -0.4, 1.5], "range": [1.8, 1.5, 1.3], "range_without_RPBE": [1.6, 1.4, 1.2]}}}, "in_rev-vdW-DF2": {"apart": {"PF*": "F to 1 Mo; P to 2 Mo and 1 Si", "F*": "F to 1 Si", "P*": "P to 2 Mo and 2 Si"}, "along_the_path": {"before": {"eV_against_the_top_on_the_structures_mesh": -0.01, "parting_F1–P2_Å": 1.89, "bonded": "F to 1 Mo; P to 2 Mo and 1 Si"}, "top": {"eV_against_the_top_on_the_structures_mesh": 0.0, "parting_F1–P2_Å": 2.1, "bonded": "F to 1 Mo; P to 2 Mo and 1 Si"}, "after": {"eV_against_the_top_on_the_structures_mesh": -0.82, "parting_F1–P2_Å": 3.83, "bonded": "F to 1 Mo; P to 2 Mo and 2 Si"}}, "at_the_top": {"bonds_to_the_slab_Å": {"F1–Mo(s)": [2.1], "P2–Si(s)": [2.22], "P2–Mo(s)": [2.39, 3.02]}, "own_bonds_Å": {"F1–P2": 2.1}, "bader_charge_e": -1.04, "bader_charges_e": {"F1": -0.68, "P2": -0.36}, "work_function_eV": {"clean": 4.7, "with_it": 4.9}, "d_band_centre_of_the_bonded_atoms_when_clean_eV": -0.28, "largest_move_of_a_slab_atom_Å": 0.2, "wavenumbers_cm-1": "96i 117 159 236 347 375", "structure_Å": "F1 0.00 0.00 1.62; P2 1.28 -1.66 1.53; Mo(s) -0.02 0.18 -0.47; Mo(s) 0.78 -2.83 -0.49; Si(s) 2.50 -0.62 -0.01"}}, "run_times": ["a search for a fragment's poses with the learned potential PET-MAD (74 atoms): 88 s on 16 vCPUs (AMD EPYC).", "a search for a step's saddles with the learned potential PET-MAD (74 atoms): 602 s on 16 vCPUs (AMD EPYC).", "rev-vdW-DF2 search for a saddle and its ends in our DFT code, with the learned potential PET-MAD choosing the steps, 2 runs (74 atoms): 333 to 1,660 s each on 16 vCPUs (AMD EPYC, Intel Xeon).", "rev-vdW-DF2 relaxation of a slab in our DFT code (72 atoms): 31 s on 16 vCPUs (AMD EPYC).", "rev-vdW-DF2 single point on a slab in our DFT code, with a search for lower electronic states, 3 runs (72 to 74 atoms): 19 to 259 s each on 16 vCPUs (AMD EPYC).", "r²SCAN+rVV10 single point on a slab in our DFT code, with a search for lower electronic states, 2 runs (72 to 74 atoms): 95 to 136 s each on 16 vCPUs (AMD EPYC).", "optB88-vdW single point on a slab in our DFT code, with a search for lower electronic states, 2 runs (72 to 74 atoms): 30 to 39 s each on 16 vCPUs (AMD EPYC).", "RPBE single point on a slab in our DFT code, with a search for lower electronic states, 2 runs (72 to 74 atoms): 32 to 39 s each on 16 vCPUs (AMD EPYC).", "searches for saddles and their ends with a learned potential, and not DFT (74 atoms): 16 s on one shared H100.", "rev-vdW-DF2 force constants of an adsorbate by finite differences in our DFT code (74 atoms): 133 s on 16 vCPUs (AMD EPYC)."]}